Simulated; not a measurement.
{"formula": "K2SrP4O12", "space_group": "I-4", "property": "orbital make-up of the electronic states", "method": {"name": "r²SCAN, with Löwdin's projections of the states", "program": "our DFT code", "known_error": "In our tests on 61 crystals, our DFT code and VASP agreed within 0.05 eV on a centre and 1 point on a share nine times in ten, but another choice of orbitals often changes a share by 10 to 60% of itself, and typically moves a centre by 0.1 eV, or by 0.3 for an early metal's d and 0.7 for a metal's p."}, "notes": ["Our DFT code projects the states on free atoms' orbitals, made orthogonal by Löwdin's method, and our own script averages over energy, so counts and shares are approximate.", "A shell's centre is the mean energy of the middle 80% of its filled states, over all its element's atoms, and its marks are the means around their 10% and 90% points. Its count includes its share of the bonds, so a formally empty shell has one too.", "What a shell has below the lowest energy that is counted, as in the 2s bands of N, O and F, is left out, so its count can be short.", "Energies are from the valence-band top, and states are counted down to −12 eV, or −17 for K 3p. A shell may have gaps between its marks, so its centre is a mean and needn't be a level. Weight in a distant band can pull a mark far out, and the centre too.", "The shares of the highest filled and the lowest empty state are means over any states that are degenerate with them. Those within 0.3 eV can differ, since a flatter band nearby can outweigh that state.", "The empty d shell of Sr is projected on for the shares, and not for the counts.", "The d shell of Sr is wide enough to take in part of the neighbours' states, so its weight in the filled states can be too high.", "The remaining notes are on the crystal's structure and ground state.", "The gap in r²SCAN is typically 20 to 30% too narrow, by our tests."], "caution": "Some of these results are doubtful; see the notes after them.", "values": {"filled_shells": {"K 3p": {"electrons_per_atom": 6.0, "centre_eV": -10.51, "lower_mark_eV": -10.7, "upper_mark_eV": -10.4}, "P 3p": {"electrons_per_atom": 1.1, "centre_eV": -5.01, "lower_mark_eV": -9.2, "upper_mark_eV": -1.4}, "O 2p": {"electrons_per_atom": 5.0, "centre_eV": -2.2, "lower_mark_eV": -6.4, "upper_mark_eV": -0.2}}, "shares_within_0.3_eV_of_the_valence_band_top_percent": {"O 2p": 96, "Sr 4d": 1, "P 3p": 1, "the rest": 3}, "shares_within_0.3_eV_of_the_conduction_band_bottom_percent": {"O 2p": 4, "the rest": 96}, "shares_of_the_highest_filled_state_percent": {"O 2p": 97, "P 3p": 1, "the rest": 2}, "shares_of_the_lowest_empty_state_percent": {"O 2p": 2, "the rest": 98}}, "structure": {"cell": {"a": 7.441, "c": 10.166}, "sites": [["K", "4e", 0, 0, 0.1738], ["Sr", "2c", 0, 0.5, 0.25], ["P", "8g", 0.1585, 0.2193, 0.5338], ["O", "8g", 0.0535, 0.8045, 0.565], ["O", "8g", 0.1135, 0.6926, 0.0416], ["O", "8g", 0.1888, 0.752, 0.337]], "relaxed_in": "r²SCAN", "starting_structure": "a measured one from the Crystallography Open Database"}, "ground_state": {"method": "r²SCAN", "program": "our DFT code", "energy_above_hull_meV_per_atom": 0, "magnetic_order": "none"}, "notes_on_the_results": {"notes": ["The highest energy at which K 3p holds most of the states is −10.40 eV, and the next band begins 0.30 eV above that.", "The rest of the states lies in shells that aren't named, such as most elements' outer s, or in no orbital, as between the atoms. At the conduction-band bottom it is so large that the named shells are a poor description. Most metals' empty p shells aren't projected on, so their neighbours' counts and shares take in part of that weight."]}, "run_times": {"this_property": ["Our DFT code, r²SCAN single point with density of states, 2 runs (19 atoms, 5×5×5 k-mesh, 11×11×11 k-mesh for the density of states): 45 to 46 s each on 16 vCPUs (AMD EPYC).", "Of these, the runs added for the analysis of the shells (methods run: r²SCAN) used 12 vCPU-minutes.", "Of these, the runs added for the analysis of the band edges (methods run: r²SCAN) used 12 vCPU-minutes.", "A calculation may also rest on runs that weren't added for it."]}}